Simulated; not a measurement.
{"molecule": "Hf(OtBu)2", "what": "How bis(tert-butoxo)hafnium ionises, takes up an electron and breaks into ions, in the gas", "formula": "C8H18HfO2", "ligands": {"OtBu": "tert-butoxo"}, "about": "Each species is calculated as one molecule in vacuum, in its lowest form found. Molecules are chosen to fill series, and some have never been made.", "series": ["The ions of M(OtBu)2, in the gas", "The ions of HfX2, in the gas", "The ions of Hf(OtBu)ₙ, in the gas", "Ions by the loss of OtBu from M(OtBu)2, in the gas", "Ions by the loss of X from HfX2, in the gas", "Ions by the loss of OtBu from Hf(OtBu)ₙ, in the gas"], "method": {"program": "PySCF 2.15.1, with density fitting. Our own code converges most of its orbitals, by direct minimisation, moves the atoms, and does some of its sums in a faster order.", "structures": "Relaxed in ωB97X-D3(BJ) and def2-TZVP (def2-SVP on C and H past 12 atoms), with core potentials beyond Kr, and with diffuse s and p functions for an anion. Differences of its forces gave the harmonic vibrations. Hirshfeld's charges and spins rest on spherical, spin-restricted Hartree–Fock atoms in their ground configurations, with fractional fillings.", "search": "A neutral's shapes, conformers and spins were searched with the learned potential OrbMol-v2, and then with DFT. Each ion was relaxed in its likely spins, first in def2-SVP, from the neutral's structure, from forms that the potential proposed and, with up to 8 atoms, from stretched and bent ones. It's the lowest form that any start reached, even if its bonds changed. Other isomers weren't searched for, and may lie lower.", "energies": "Differences of single points on those structures, with all electrons and scalar relativity (X2C), in x2c-TZVPPall with diffuse s, p and d functions (on H, x2c-TZVPall with a diffuse s). Each electronic state is the lowest found in ωB97X-D3(BJ), and the other methods start from it. Open shells are unrestricted, and so is a singlet where that was found to lower it. The main method is ωB97M-V, whose VV10 term is added after convergence, and B2GP-PLYP is a double hybrid. Each species has the spin that is lowest in ωB97M-V, unless all three other functionals put another lower. PBE0, and r²SCAN more so, tend to spread a hole or an extra electron too widely, which makes such ions too stable. An anion counts only if it holds its electron, in ωB97M-V and at its own structure, since the energy of one that doesn't depends on the basis.", "shared_terms": "Every method's value includes the same spin–orbit shift, from two-component X2C with Boettger's screening, in a split-valence basis, with 30% exact and 70% non-collinear Slater exchange, whose spin part is scaled where a transition metal's spin would otherwise change. In tests that scaling itself lowered a state by up to 0.14 eV (2% of an ionisation energy), and which states had it isn't recorded. The shift can also miss much of a degenerate level's lowering, which matters most in small radicals of heavy metals. Adiabatic values and thresholds are for 0 K, with the same unscaled zero-point energies. Vertical ones have none. An affinity is positive where the anion lies below the neutral.", "neutrals_whose_search_was_refined_in_PBE0-D3(BJ)_in_dft": ["OtBu"]}, "checks_against_measurements": ["On 24 measured vertical ionisation energies of transition metals' compounds (d⁰ and d¹⁰ halides and oxides, metallocenes and two carbonyls), ωB97M-V is off by a mean of 0.22 eV (2.3%), which passes the limit of 5% that was set beforehand, as do its trends. It had no case like this one, so this counts as unchecked.", "On 23 measured adiabatic ionisation energies of transition metals' compounds (small oxides, carbonyls, Cp compounds and three monofluorides), ωB97M-V is off by a mean of 0.22 eV (2.9%), which passes the limit of 5% that was set beforehand, as do its trends. It had no case like this one, so this counts as unchecked.", "On 36 measured adiabatic electron affinities of transition metals' compounds (mostly oxides and carbonyls, with only two halides), ωB97M-V is off by a mean of 0.20 eV (9.8%), which passes the limit of 12% that was set beforehand, as do its trends. It had no case like this one, so this counts as unchecked.", "On 14 measured vertical detachment energies (two thirds of them of metal halides' closed-shell anions), ωB97M-V is off by a mean of 0.13 eV (2.7%), but that is too few to judge. It gave no value for 1 more. Its mean signed error is -2.0%, and its largest is 0.22 eV. Its differences between related molecules are 17% off, and 5 of the 5 that are clearly not zero have the right sign. The other methods' mean errors are PBE0-D3(BJ) 11.1% on 14, r²SCAN-D4 15.0% on 14, B2GP-PLYP-D3(BJ) 5.4% on 14, CCSD(T) 1.2% on 14.", "On 16 measured thresholds of dissociative ionisation (of halomethanes, three hydrides and three carbonyls), ωB97M-V is off by a mean of 0.25 eV (2.1%), which passes the limit of 3% that was set beforehand, as do its trends. It had no case like this one, so this counts as unchecked.", "Vertical affinities and the other thresholds have no check of their own."], "check_of_the_search": "120 of these molecules, of up to 25 atoms, were drawn at random and calculated again from other starts, with twice the search. Of 63 main-group ones, 59 kept their ionisation energies and adiabatic affinity within 0.05 eV (about 0.5% of an ionisation energy), and in 1 a value changed by over 0.2 eV or only one search found the ion. Of 57 with a transition metal, 54 kept their ionisation energies and adiabatic affinity within 0.05 eV (about 0.5% of an ionisation energy), and in none a value changed by over 0.2 eV or only one search found the ion.", "check_in_a_second_code": "Psi4 1.11 repeated ωB97M-V's single points for 56 small molecules drawn at random, from its own first guess and with no search for the electronic state. Of 99 adiabatic ionisation energies and affinities, 88 agree within 0.02 eV (about 0.2% of an ionisation energy, or 1% of an affinity), and 9 differ by over 0.1 eV. In 8 of those Psi4's total energies are the higher, as they would be if it stopped in a higher state. The median difference is 0.3 meV. ", "ionisation": {"vertical_ionisation_energy": {"eV": {"ωB97M-V": 6.43, "PBE0-D3(BJ)": 6.14, "r²SCAN-D4": 5.97, "B2GP-PLYP-D3(BJ)": 6.23}, "agreement": "They agree on its sign, and span 0.46 eV (7% of ωB97M-V's).", "of_which_eV": {"spin–orbit": 0.0}}, "adiabatic_ionisation_energy": {"eV": {"ωB97M-V": 6.04, "PBE0-D3(BJ)": 5.71, "r²SCAN-D4": 5.48, "B2GP-PLYP-D3(BJ)": 5.86}, "agreement": "They agree on its sign, and span 0.56 eV (9% of ωB97M-V's).", "of_which_eV": {"zero-point": 0.02, "spin–orbit": -0.03}}, "the_ion's_relaxation_from_the_neutral's_structure_in_ωB97M-V_eV": -0.38, "the_orbital_that_is_emptied_in_ωB97M-V": {"percent_on": {"Hf 6s": 68, "Hf 5d": 25, "beyond the free atoms' filled and partly filled shells": 4}, "rms_radius_Å": 1.9, "without_that_electron_it_is_a": "doublet"}}, "attachment": {"adiabatic_electron_affinity": {"eV": {"ωB97M-V": 0.15, "PBE0-D3(BJ)": 0.25, "r²SCAN-D4": 0.48, "B2GP-PLYP-D3(BJ)": 0.12}, "agreement": "They agree on its sign, and span 0.36 eV (240% of ωB97M-V's).", "of_which_eV": {"zero-point": 0.06, "spin–orbit": 0.06}}, "anion's_vertical_detachment_energy": {"eV": {"ωB97M-V": 0.36, "PBE0-D3(BJ)": 0.55, "r²SCAN-D4": 0.84, "B2GP-PLYP-D3(BJ)": 0.36}, "agreement": "They agree on its sign, and span 0.48 eV (133% of ωB97M-V's).", "of_which_eV": {"spin–orbit": 0.12}}, "the_extra_electron's_orbital_in_the_relaxed_anion_in_ωB97M-V": {"percent_on": {"Hf 5d": 97}, "rms_radius_Å": 1.6, "without_that_electron_it_is_a": "singlet"}, "notes": ["At the neutral's structure, Hf(OtBu)2⁻ isn't bound in these calculations, so no vertical affinity is given."]}, "breaking": {"a_threshold_is": "The least energy that an electron has to bring, for two parts at rest in their lowest forms. An ion can appear later than that, since no barrier or rate of breaking is calculated, and attachment happens only at the molecule's resonances, which aren't calculated either. A negative threshold means that the step gives out energy. To break a bond into neutrals or an ion pair, an electron usually has to excite the molecule first, which can take several eV more than the energy given. Only the breaks that are listed were calculated, and another, such as one within a ligand or the loss of H2 or HX, may need less.", "breaks": [{"parts": [{"species": "Hf(OtBu)", "name": "(tert-butoxo)hafnium", "spins": {"Hf(OtBu)": "doublet"}, "notes": ["Its ions weren't calculated here."]}, {"species": "OtBu", "name": "tert-butoxyl radical", "spins": {"OtBu": "doublet", "OtBu⁺": "singlet", "OtBu⁻": "singlet"}, "in_ωB97M-V_eV": {"adiabatic ionisation energy, to OtBu⁺ (rearranged)": 5.83, "adiabatic electron affinity": 1.78}, "notes": ["OtBu⁺ has 1 stretched or broken C–C bond (2.40 Å) and 1 new C–O contact at a bonding distance (1.47 Å).", "In the search's def2-SVP, the lowest form with the neutral's bonds is a triplet 3.6 eV higher, which may not be a minimum."]}], "thresholds": [{"bond dissociation energy at 0 K": "Hf(OtBu)2 → Hf(OtBu) + OtBu", "eV": {"ωB97M-V": 5.29, "PBE0-D3(BJ)": 5.14, "r²SCAN-D4": 5.0, "B2GP-PLYP-D3(BJ)": 5.5}, "agreement": "They agree on its sign, and span 0.50 eV (9% of ωB97M-V's).", "of_which_eV": {"zero-point": -0.08, "spin–orbit": -0.13}}, {"dissociative ionisation": "e⁻ + Hf(OtBu)2 → Hf(OtBu) + OtBu⁺ (rearranged) + 2 e⁻", "eV": {"ωB97M-V": 11.12, "PBE0-D3(BJ)": 11.05, "r²SCAN-D4": 10.93, "B2GP-PLYP-D3(BJ)": 11.31}, "agreement": "They agree on its sign, and span 0.38 eV (3% of ωB97M-V's).", "of_which_eV": {"zero-point": -0.04, "spin–orbit": -0.13}, "dissociation_energy_of_Hf(OtBu)2⁺_into_these_in_ωB97M-V_eV": 5.08}, {"dissociative attachment": "e⁻ + Hf(OtBu)2 → Hf(OtBu) + OtBu⁻", "eV": {"ωB97M-V": 3.52, "PBE0-D3(BJ)": 3.48, "r²SCAN-D4": 3.29, "B2GP-PLYP-D3(BJ)": 3.67}, "agreement": "They agree on its sign, and span 0.38 eV (11% of ωB97M-V's).", "of_which_eV": {"zero-point": -0.13, "spin–orbit": -0.13}, "dissociation_energy_of_Hf(OtBu)2⁻_into_these_in_ωB97M-V_eV": 3.66}]}], "notes": ["Some or all of the channels that give an ion of Hf(OtBu) are missing here, and they may need much less than those given."]}, "structures": [{"species": "Hf(OtBu)2", "spin": "singlet", "spins_relaxed": ["singlet", "triplet"], "starts_relaxed": {"by the learned potential": 66, "by DFT": 6}, "in_ωB97X-D3(BJ)": {"parts": [{"part": "Hf", "count": 1, "Hirshfeld_charge_e": 0.37}, {"part": "OtBu", "count": 2, "distances_Å": {"Hf–O": 1.899}, "Hirshfeld_charge_e": -0.18}], "angles_degrees": {"O–Hf–O": [139]}, "zero_point_energy_eV": 6.863, "atoms_Å": "Hf 0.000 0.000 0.000; C 1.358 -3.638 -0.193; C 0.022 -3.185 -0.784; C -1.151 -3.772 0.003; C -0.074 -3.555 -2.266; O -0.047 -1.770 -0.689; H 1.465 -4.732 -0.255; H 1.426 -3.341 0.866; H 2.193 -3.172 -0.738; H -2.105 -3.402 -0.403; H -1.150 -4.872 -0.051; H -1.086 -3.475 1.062; H -1.023 -3.190 -2.687; H -0.027 -4.647 -2.401; H 0.754 -3.095 -2.826; C 0.225 -0.164 3.806; C 0.568 1.111 3.032; C 2.051 1.455 3.177; C -0.312 2.278 3.485; O 0.305 0.880 1.656; H 0.408 -0.032 4.884; H 0.842 -1.004 3.449; H -0.835 -0.424 3.661; H 2.293 2.348 2.580; H 2.673 0.620 2.818; H 2.306 1.656 4.229; H -0.083 3.177 2.893; H -0.143 2.505 4.550; H -1.375 2.030 3.343"}}, {"species": "Hf(OtBu)2⁺", "spin": "doublet", "⟨S²⟩_in_ωB97M-V": 0.75, "starts_relaxed": {"by the learned potential": 30, "by DFT": 3}, "in_ωB97X-D3(BJ)": {"parts": [{"part": "Hf", "count": 1, "Hirshfeld_charge_e": 1.0, "Hirshfeld_spin": 0.97}, {"part": "OtBu", "count": 2, "distances_Å": {"Hf–O": 1.84}, "Hirshfeld_charge_e": 0.0, "Hirshfeld_spin": 0.02}], "angles_degrees": {"O–Hf–O": [113]}, "zero_point_energy_eV": 6.887, "atoms_Å": "Hf 0.000 0.000 0.000; C 3.184 -1.279 -1.888; C 2.543 -1.932 -0.667; C 2.220 -3.402 -0.909; C 3.376 -1.729 0.594; O 1.269 -1.255 -0.448; H 3.361 -0.207 -1.711; H 4.152 -1.755 -2.103; H 2.541 -1.394 -2.774; H 1.715 -3.839 -0.034; H 1.574 -3.519 -1.792; H 3.149 -3.964 -1.085; H 3.566 -0.659 0.769; H 2.864 -2.151 1.472; H 4.348 -2.234 0.489; C 2.177 2.138 2.462; C 1.660 2.585 1.099; C 2.772 2.650 0.058; C 0.879 3.892 1.183; O 0.718 1.565 0.652; H 2.894 2.875 2.852; H 2.692 1.167 2.386; H 1.350 2.048 3.183; H 3.300 1.687 -0.011; H 2.366 2.909 -0.932; H 3.506 3.420 0.338; H 1.542 4.701 1.524; H 0.475 4.169 0.198; H 0.048 3.804 1.899"}}, {"species": "Hf(OtBu)2⁻", "spin": "doublet", "⟨S²⟩_in_ωB97M-V": 0.76, "spins_relaxed": ["doublet", "quartet"], "starts_relaxed": {"by the learned potential": 60, "by DFT": 6}, "in_ωB97X-D3(BJ)": {"parts": [{"part": "Hf", "count": 1, "Hirshfeld_charge_e": -0.14, "Hirshfeld_spin": 0.99}, {"part": "OtBu", "count": 2, "distances_Å": {"Hf–O": 1.981}, "Hirshfeld_charge_e": -0.43, "Hirshfeld_spin": 0.01}], "angles_degrees": {"O–Hf–O": [178]}, "zero_point_energy_eV": 6.806, "atoms_Å": "Hf 0.000 0.000 0.000; C -2.539 -1.277 -2.991; C -1.222 -0.491 -3.101; C -0.201 -1.295 -3.922; C -1.480 0.867 -3.774; O -0.714 -0.276 -1.827; H -2.984 -1.472 -3.983; H -3.259 -0.708 -2.381; H -2.355 -2.238 -2.486; H 0.749 -0.740 -3.975; H -0.002 -2.257 -3.422; H -0.562 -1.491 -4.947; H -2.192 1.449 -3.169; H -0.538 1.436 -3.828; H -1.887 0.749 -4.794; C 0.855 1.752 3.652; C 1.227 0.360 3.117; C 2.757 0.213 3.065; C 0.629 -0.726 4.026; O 0.714 0.213 1.836; H 1.264 2.525 2.982; H -0.241 1.862 3.664; H 1.244 1.917 4.672; H 3.178 0.976 2.392; H 3.019 -0.777 2.659; H 3.214 0.323 4.065; H 0.878 -1.722 3.626; H 1.009 -0.649 5.061; H -0.468 -0.633 4.040"}}], "run_times": ["search over shapes, conformers and spins, with the learned potential OrbMol-v2, 2 runs (15 to 29 atoms): 43 to 139 s each on 4 vCPUs (AMD EPYC).", "ωB97X-D3(BJ) relaxations of a neutral species, with its vibrations, and its single points in four functionals and with spin–orbit coupling, and its ions at that structure, its Hartree–Fock orbitals and its dipole in small fields, in PySCF (29 atoms): 3,694 s on 16 vCPUs (AMD EPYC).", "search over the ions' shapes, conformers and spins, with the learned potential OrbMol-v2, 2 runs (14 to 29 atoms): 132 to 176 s each on 4 vCPUs (AMD EPYC).", "ωB97X-D3(BJ) relaxations of a cation, with its vibrations, and its single points in four functionals and with spin–orbit coupling, in PySCF (29 atoms): 2,062 s on 16 vCPUs (AMD EPYC).", "ωB97X-D3(BJ) relaxations of an anion, with its vibrations, and its single points in four functionals and with spin–orbit coupling, in PySCF (29 atoms): 3,024 s on 16 vCPUs (AMD EPYC).", "ωB97X-D3(BJ) relaxations of a neutral species, with its vibrations, and its single points in four functionals and with spin–orbit coupling, in PySCF (15 atoms): 631 s on 8 vCPUs (AMD EPYC).", "ωB97X-D3(BJ) relaxations of a neutral species, with its vibrations, and its single points in four functionals and with spin–orbit coupling, and its ions at that structure, its Hartree–Fock orbitals and its dipole in small fields, in PySCF (14 atoms): 989 s on 4 vCPUs (AMD EPYC).", "ωB97X-D3(BJ) relaxations of a cation, with its vibrations, and its single points in four functionals and with spin–orbit coupling, in PySCF (14 atoms): 421 s on 4 vCPUs (AMD EPYC).", "ωB97X-D3(BJ) relaxations of an anion, with its vibrations, and its single points in four functionals and with spin–orbit coupling, in PySCF (14 atoms): 438 s on 4 vCPUs (AMD EPYC)."]}